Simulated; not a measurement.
{"formula": "VTe4", "space_group": "P4/mcc", "property": "band gap and magnetic moments under pressure", "method": {"name": "r²SCAN+rVV10, from cells of slightly less and more volume with the shape and atoms relaxed, at 0 K", "program": "dft", "known_error": "In our tests of r²SCAN on nine mostly stiff crystals without moments, the gap's dE/d ln V was on average 1.0 eV from the measured one and its dE/dP 7 meV per GPa, though a soft crystal's error per GPa can be many times that, and those tests say nothing of a magnet's slopes."}, "notes": ["The slopes leave out spin–orbit coupling, which can change them.", "The remaining notes are on the crystal's structure and ground state.", "r²SCAN+rVV10 can choose the wrong magnetic order, or give one to a crystal that really has none."], "caution": "Some of these results are doubtful; see the notes after them.", "values": {"gap_slope_with_pressure_meV_per_GPa": 42.7, "gap_slope_with_log_volume_eV": -1.52, "least_direct_gap_slope_with_log_volume_eV": -0.94, "log_moment_slope_with_log_volume": 0.82, "hydrostatic_bulk_modulus_GPa": 35.7}, "structure": {"cell": {"a": 6.391, "c": 7.184}, "sites": [["V", "2a", 0, 0, 0.25], ["Te", "8m", 0.1408, 0.3173, 0]], "relaxed_in": "r²SCAN+rVV10", "starting_structure": "a calculated one, made by putting other elements into a structure from the Materials Project or the Crystallography Open Database and relaxing it with the learned potential PET-OMat"}, "ground_state": {"method": "r²SCAN+rVV10", "program": "dft", "energy_above_hull_meV_per_atom": 86, "band_gap_eV": 0.25, "band_gap_with_spin_orbit_eV": 0.27, "magnetic_order": "antiferromagnetic"}, "notes_on_the_results": {"notes": ["With 1% less and more volume (steps of 0.01 in ln V), and the shape and atoms relaxed, in the same magnetic order, the pressure changes by +0.37 and −0.35 GPa, which is a bulk modulus of 35.7 GPa. Each 1% of volume changes a by 0.30% and c by 0.40%.", "The r²SCAN+rVV10 gap changes by +15 meV when squeezed and by −15 meV when stretched, so dE/d ln V is −1.52 eV and dE/dP is 42.7 meV per GPa.", "The least direct gap changes by +9 meV when squeezed and by −10 meV when stretched, so its dE/d ln V is −0.94 eV and its dE/dP is 26.3 meV per GPa.", "The integral of the spin density's size, which is 0.53 μB per atom, changes by −0.82% when squeezed and by +0.82% when stretched, so d ln m/d ln V is 0.82.", "A slope of under 1 eV in the volume is within the method's error, so even its sign is unsure.", "The remaining notes are on the crystal's structure and ground state.", "Learned potentials relaxed some other structures of this formula and put them higher, and DFT didn't calculate them, so one may still be lower.", "Calculated moments can open a gap as narrow as this crystal's in one that is really a metal, as r²SCAN's do in TaSe₂, though a real gap may also be wider."]}, "run_times": {"this_property": ["r²SCAN+rVV10 relaxation in a fixed cell, 5 runs (20 atoms, 72 k-points, spin-polarised): from 16 s (1 step) to 35 s (5 steps) on 16 vCPUs (AMD EPYC), summing to 2.1 min.", "r²SCAN+rVV10 single point with band energies, 3 runs (20 atoms, 72 k-points, bands at 48 k-points, spin-polarised): 35 to 44 s each on 16 vCPUs (AMD EPYC), summing to 2.0 min.", "Together these used 66 vCPU-minutes."]}}